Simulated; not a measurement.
{"formula": "Ni2Rh6Pt", "space_group": "C2/m", "property": "Bader charges", "method": {"name": "r²SCAN, with Bader's analysis of the density", "program": "our DFT code", "known_error": "In our tests on over 100 crystals, our DFT code's and VASP's mean charges of an element differed by 0.01 e in the median, and by about 0.3 e at most, in perchlorates, where our DFT code's match a calculation with all the electrons."}, "notes": ["A Bader charge is not an oxidation state: in a salt it's usually smaller, and in an alloy it also counts how the atoms share the space.", "Our own script averages the atoms' charges, and gives any maximum of the density on a bond between two like atoms of a non-metal or metalloid to those atoms.", "Electrons between the atoms, as in an electride, count as an atom's unless the density has a maximum there.", "The values leave out spin–orbit coupling.", "The remaining notes are on the crystal's structure and ground state.", "r²SCAN can give a metal moments that are too large, or that the real one lacks, and can choose the wrong order."], "values": {"mean_charges_e": {"Ni": 0.29, "Rh": -0.04, "Pt": -0.36}, "mean_basin_volumes_Å3": {"Ni": 10.4, "Rh": 13.9, "Pt": 16.0}}, "structure": {"cell": {"a": 11.497, "b": 2.676, "c": 8.034, "beta": 103.56}, "sites": [["Ni", "4i", 0.3338, 0, 0.7777], ["Rh", "4i", 0.0029, 0, 0.335], ["Rh", "4i", 0.3296, 0, 0.1151], ["Rh", "4i", 0.3294, 0, 0.4409], ["Pt", "2a", 0, 0, 0]], "relaxed_in": "r²SCAN", "starting_structure": "a calculated one from the Alexandria database"}, "ground_state": {"method": "r²SCAN", "program": "our DFT code", "energy_above_hull_meV_per_atom": 45, "magnetic_order": "ferromagnetic"}, "run_times": {"this_property": ["Our DFT code, r²SCAN single point with Bader charges (9 atoms, 882 k-points, spin-polarised): 75 s on 16 vCPUs (AMD EPYC)."]}}